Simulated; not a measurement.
{"series": "Exchange of OEt in M(OEt)4 with H2S, in the gas", "what_changes": "the central atom, M", "about": "These values are gathered from the members' own records, and the series may have further members that aren't given here. A pair of members is compared in the methods that have both. The methods disagree on it if two put it in opposite orders, each by more than any stated margin, and it's otherwise too close to tell if one is within that margin. Signs are counted likewise. A percentage is null where the mean size is within the margin. Agreement between methods doesn't show that they're right.", "quantities": [{"quantity": "the reaction's enthalpy at 298 K, in kJ/mol", "methods_and_checks": ["Single points, in Gaussian bases, on PBE0-D3(BJ) structures, with shared vibrational and spin–orbit terms. CCSD(T) is in a triple-zeta basis, with MP2's correction to quadruple zeta. A member may never have been made. The check that follows covers only the members that are marked as within it. On 30 measured exchange enthalpies (nearly all the mean, per ligand, of replacing all of a centre's halides, methyls or hydrides with HF or water), ωB97M-V is off by a mean of 5 kJ/mol (11%), and passes the marks that were set beforehand."], "members": [{"member": "Ti(OEt)4", "ωB97M-V": 31.7, "PBE0-D3(BJ)": 25.6, "r²SCAN-D4": 30.8, "ωB97M(2)": 28.2, "CCSD(T)": 32.2}, {"member": "Zr(OEt)4", "ωB97M-V": 37.8, "PBE0-D3(BJ)": 30.5, "r²SCAN-D4": 33.6, "ωB97M(2)": 36.3, "CCSD(T)": 38.1}, {"member": "Hf(OEt)4", "ωB97M-V": 34.1, "PBE0-D3(BJ)": 27.1, "r²SCAN-D4": 31.9, "ωB97M(2)": 33.2, "CCSD(T)": 39.4}, {"member": "Si(OEt)4", "ωB97M-V": 59.8, "PBE0-D3(BJ)": 48.9, "r²SCAN-D4": 56.6, "ωB97M(2)": 57.4, "CCSD(T)": 61.9}, {"member": "Ge(OEt)4", "ωB97M-V": -0.5, "PBE0-D3(BJ)": -10.6, "r²SCAN-D4": -3.6, "ωB97M(2)": -1.1, "CCSD(T)": 1.6}, {"member": "Sn(OEt)4", "ωB97M-V": -33.0, "PBE0-D3(BJ)": -41.6, "r²SCAN-D4": -32.6, "ωB97M(2)": -31.7, "CCSD(T)": -30.5}], "agreement": {"margin": 4.0, "all methods": {"on_each_member's_sign": {"agree": 5, "disagree": 0, "too_close_to_tell": 1}, "on_each_pair's_order": {"agree": 12, "disagree": 0, "too_close_to_tell": 3}}, "PBE0-D3(BJ) against ωB97M-V": {"on_each_member's_sign": {"agree": 5, "disagree": 0, "too_close_to_tell": 1}, "on_each_pair's_order": {"agree": 13, "disagree": 0, "too_close_to_tell": 2}, "mean_difference": -8.33, "mean_absolute_difference_as_percent_of_the_mean_size": 25.4, "mean_absolute_difference_in_changes_between_members_as_percent_of_their_mean_size": 6.0}, "r²SCAN-D4 against ωB97M-V": {"on_each_member's_sign": {"agree": 5, "disagree": 0, "too_close_to_tell": 1}, "on_each_pair's_order": {"agree": 12, "disagree": 0, "too_close_to_tell": 3}, "mean_difference": -2.2, "mean_absolute_difference_as_percent_of_the_mean_size": 7.1, "mean_absolute_difference_in_changes_between_members_as_percent_of_their_mean_size": 5.3}, "ωB97M(2) against ωB97M-V": {"on_each_member's_sign": {"agree": 5, "disagree": 0, "too_close_to_tell": 1}, "on_each_pair's_order": {"agree": 13, "disagree": 0, "too_close_to_tell": 2}, "mean_difference": -1.27, "mean_absolute_difference_as_percent_of_the_mean_size": 5.2, "mean_absolute_difference_in_changes_between_members_as_percent_of_their_mean_size": 5.2}, "CCSD(T) against ωB97M-V": {"on_each_member's_sign": {"agree": 5, "disagree": 0, "too_close_to_tell": 1}, "on_each_pair's_order": {"agree": 13, "disagree": 0, "too_close_to_tell": 2}, "mean_difference": 2.13, "mean_absolute_difference_as_percent_of_the_mean_size": 6.5, "mean_absolute_difference_in_changes_between_members_as_percent_of_their_mean_size": 5.3}}}, {"quantity": "the saddle point's enthalpy over the separate reactants at 298 K, in kJ/mol", "methods_and_checks": ["Single points, in Gaussian bases, on PBE0-D3(BJ) structures, with shared vibrational and spin–orbit terms. CCSD(T) is in a triple-zeta basis, with MP2's correction to quadruple zeta. A member may never have been made. The check that follows covers only the members that are marked as within it. A check on 9 measured activation energies (of β-hydride elimination from alkyls of B, Al and Ga, and of the decay of SiH4, Si2H6 and GeH4) missed its marks, as only 5 gave a saddle in PBE0. With ωB97M-V added for such saddles, 9 of the same cases give one, and ωB97M-V is off by a mean of 10 kJ/mol (6.3%), and most on Si2H6, whose saddle lies under its products. Its changes between like molecules are 83% off, and too few are clear for a verdict. Any complex of the two reactants isn't calculated here. Where a Lewis acid meets a base such as NH3 or H2O, the barrier from their complex can be higher by 100 kJ/mol or more."], "members": [{"member": "Ti(OEt)4", "note": "In enthalpy the saddle lies below the separate products, so parting those takes more than this barrier.", "ωB97M-V": 27.1, "PBE0-D3(BJ)": 14.8, "r²SCAN-D4": 10.0, "ωB97M(2)": 23.2, "CCSD(T)": 23.4}, {"member": "Zr(OEt)4", "note": "In enthalpy the saddle lies below the separate products, so parting those takes more than this barrier.", "ωB97M-V": 11.0, "PBE0-D3(BJ)": -1.2, "r²SCAN-D4": -4.9, "ωB97M(2)": 10.5, "CCSD(T)": 10.3}, {"member": "Hf(OEt)4", "note": "In enthalpy the saddle lies below the separate products, so parting those takes more than this barrier.", "ωB97M-V": 10.2, "PBE0-D3(BJ)": -1.3, "r²SCAN-D4": -4.4, "ωB97M(2)": 9.7, "CCSD(T)": 12.9}, {"member": "Si(OEt)4", "ωB97M-V": 121.1, "PBE0-D3(BJ)": 108.7, "r²SCAN-D4": 109.7, "ωB97M(2)": 124.9, "CCSD(T)": 127.8}, {"member": "Ge(OEt)4", "ωB97M-V": 73.8, "PBE0-D3(BJ)": 58.2, "r²SCAN-D4": 53.3, "ωB97M(2)": 76.2, "CCSD(T)": 79.4}, {"member": "Sn(OEt)4", "ωB97M-V": 3.9, "PBE0-D3(BJ)": -10.9, "r²SCAN-D4": -15.9, "ωB97M(2)": 4.5, "CCSD(T)": 6.1}], "agreement": {"margin": 4.0, "all methods": {"on_each_member's_sign": {"agree": 3, "disagree": 3}, "on_each_pair's_order": {"agree": 14, "disagree": 0, "too_close_to_tell": 1}}, "PBE0-D3(BJ) against ωB97M-V": {"on_each_member's_sign": {"agree": 3, "disagree": 0, "too_close_to_tell": 3}, "on_each_pair's_order": {"agree": 14, "disagree": 0, "too_close_to_tell": 1}, "mean_difference": -13.1, "mean_absolute_difference_as_percent_of_the_mean_size": 31.9, "mean_absolute_difference_in_changes_between_members_as_percent_of_their_mean_size": 3.6}, "r²SCAN-D4 against ωB97M-V": {"on_each_member's_sign": {"agree": 3, "disagree": 2, "too_close_to_tell": 1}, "on_each_pair's_order": {"agree": 14, "disagree": 0, "too_close_to_tell": 1}, "mean_difference": -16.6, "mean_absolute_difference_as_percent_of_the_mean_size": 40.2, "mean_absolute_difference_in_changes_between_members_as_percent_of_their_mean_size": 7.9}, "ωB97M(2) against ωB97M-V": {"on_each_member's_sign": {"agree": 5, "disagree": 0, "too_close_to_tell": 1}, "on_each_pair's_order": {"agree": 14, "disagree": 0, "too_close_to_tell": 1}, "mean_difference": 0.317, "mean_absolute_difference_as_percent_of_the_mean_size": 4.7, "mean_absolute_difference_in_changes_between_members_as_percent_of_their_mean_size": 6.1}, "CCSD(T) against ωB97M-V": {"on_each_member's_sign": {"agree": 5, "disagree": 0, "too_close_to_tell": 1}, "on_each_pair's_order": {"agree": 14, "disagree": 0, "too_close_to_tell": 1}, "mean_difference": 2.13, "mean_absolute_difference_as_percent_of_the_mean_size": 8.7, "mean_absolute_difference_in_changes_between_members_as_percent_of_their_mean_size": 9.0}}}]}